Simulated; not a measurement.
{"formula": "MnNi2Au", "space_group": "I4/mmm", "property": "relaxed structure and formation energy", "method": {"name": "r²SCAN", "program": "our DFT code", "known_error": "On magnetic metals in our tests, it missed measured formation enthalpies by 0.08 eV per atom and volumes by 2% on average. Its competing phases and elements may have used any of our builds. Put on one zero, their energies agreed within 0.13 meV per atom in nine of ten, but about one magnetic run in fifty ended in another state."}, "notes": ["A learned potential took the relaxation's first steps, and DFT finished it. No distortion of lower symmetry was looked for, except any that an order of spins or orbitals brings, so the crystal may be unstable against one.", "The values with spin–orbit coupling rest on a further run, with no atom moved and the spins started along c. All the others leave it out. In our tests on six compounds, our DFT code and VASP differed by 0.01 eV per atom on average in the coupling's effect on the formation energy.", "The hull is built from a list of measured and predicted phases of these elements, in the same method. Most of those were relaxed by a learned potential and then loosely by DFT, which in a few left the potential's cell as it was.", "In our tests the cohesive energies of 22 transition metals missed by 0.4 eV per atom on average, and a compound carries its elements' errors in proportion.", "The states at the Fermi level are averaged over about 0.1 eV.", "The formation energy is relative to antiferromagnetic δ-Mn (lower in r²SCAN than its usual form), ferromagnetic fcc Ni and fcc Au.", "r²SCAN can give a metal moments that are too large, or that the real one lacks, and can choose the wrong order."], "values": {"formation_energy_eV_per_atom": -0.112, "energy_above_hull_meV_per_atom": 102, "cohesive_energy_eV_per_atom": 4.1, "band_gap_eV": 0.0, "states_at_fermi_level_per_eV_per_atom": 0.55, "unenhanced_sommerfeld_coefficient_mJ_per_K2_per_mol_of_atoms": 1.3, "density_g_per_cm3": 11.75, "volume_Å3_per_atom": 13.05, "magnetic_order": "ferromagnetic", "kind_of_order_is_decided_in_this_method": true, "net_moment_μB_per_formula_unit": 4.82, "formation_energy_with_spin_orbit_eV_per_atom": -0.131, "band_gap_with_spin_orbit_eV": 0.0, "states_at_fermi_level_with_spin_orbit_per_eV_per_atom": 0.61, "dimensions_of_bonding": 3, "is_polar": false, "nearest_neighbours_Å": {"Mn–Ni": 2.62, "Ni–Au": 2.62}, "neighbours": {"Mn": "8 Ni at 2.62 Å and 4 Au at 2.68 Å [cuboctahedron]", "Ni": "4 Mn at 2.62 Å, 4 Au at 2.62 Å and 4 Ni at 2.68 Å [cuboctahedron]", "Au": "8 Ni at 2.62 Å and 4 Mn at 2.68 Å [cuboctahedron]"}, "shortest_distances_of_other_pairs_Å": {"Mn–Mn": 3.79, "Au–Au": 3.79}, "lowest_mixture_of_other_formulas": [{"formula": "MnNi3", "space_group": "Pm-3m", "share_of_atoms": 0.667, "formation_energy_eV_per_atom": -0.203, "structure_is_from": "the Materials Project"}, {"formula": "MnAu4", "space_group": "I4/m", "share_of_atoms": 0.208, "formation_energy_eV_per_atom": -0.199, "structure_is_from": "the Materials Project"}, {"formula": "MnAu2", "space_group": "I4/mmm", "share_of_atoms": 0.125, "formation_energy_eV_per_atom": -0.299, "structure_is_from": "the Materials Project"}], "energy_above_that_mixture_meV_per_atom": 102}, "structure": {"cell": {"a": 3.794, "c": 7.25}, "sites": [["Mn", "2a", 0, 0, 0], ["Ni", "4d", 0, 0.5, 0.25], ["Au", "2b", 0, 0, 0.5]], "relaxed_in": "r²SCAN", "before_relaxation": {"source": "a calculated one from the Alexandria database", "space_group": "I4/mmm", "cell": {"a": 3.822, "c": 7.296}, "sites": [["Mn", "2a", 0, 0, 0], ["Ni", "4d", 0, 0.5, 0.25], ["Au", "2b", 0, 0, 0.5]]}}, "notes_on_the_results": {"notes": ["Another structure of this formula, one built by analogy with a form of MnPd₂Au, in space group Fm-3m, lies 35 meV per atom above the crystal."]}, "run_times": {"relaxation_and_ground_state": ["The learned potential PET-OMat, first guess at the structure, which DFT may not use (4 atoms): 8 s on 4 vCPUs (Intel Xeon).", "Our DFT code, r²SCAN single point, 8 runs (spin-polarised): from 7 s (4 atoms, 200 k-points) to 35 s (8 atoms, 810 k-points) on 4 vCPUs (Intel Xeon), summing to 2.1 min.", "Our DFT code, r²SCAN single point, 5 runs (spin-polarised): from 6 s (8 atoms, 512 k-points, light settings) to 65 s (16 atoms, 972 k-points) on 16 vCPUs, summing to 2.2 min.", "Our DFT code, r²SCAN relaxation (4 atoms, 800 k-points, spin-polarised, 5 steps): 18 s on 4 vCPUs (Intel Xeon).", "Our DFT code, r²SCAN relaxation, 4 runs (spin-polarised): from 13 s (8 atoms, 384 k-points, 6 steps) to 23 s (16 atoms, 196 k-points, 5 steps) on 16 vCPUs (Intel Xeon), summing to 68 s.", "Our DFT code, r²SCAN single point with band energies (4 atoms, 3,888 k-points, bands at 336 k-points, spin-polarised): 35 s on 16 vCPUs (Intel Xeon).", "Our DFT code, r²SCAN single point with density of states (4 atoms, 15×15×15 k-mesh, spin-polarised): 20 s on 16 vCPUs (Intel Xeon).", "Our DFT code, r²SCAN+SOC single point with density of states (4 atoms, 15×15×15 k-mesh): 15 s on 16 vCPUs (AMD EPYC).", "Together these used 83 vCPU-minutes."]}}